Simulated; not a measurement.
{"formula": "K2AgCeCl8", "space_group": "P-1", "property": "Bader charges", "method": {"name": "r²SCAN+rVV10, with Bader's analysis of the density", "program": "our DFT code", "known_error": "In our tests on over 100 crystals, our DFT code's and VASP's mean charges of an element differed by 0.01 e in the median, and by about 0.3 e at most, in perchlorates, where our DFT code's match a calculation with all the electrons."}, "notes": ["Sites are numbered by element in the order of the structure's list, and are given only where an element's atoms differ by 0.05 e or more.", "A Bader charge is not an oxidation state: in a salt it's usually smaller, and in an alloy it also counts how the atoms share the space.", "Our own script averages the atoms' charges, and gives any maximum of the density on a bond between two like atoms of a non-metal or metalloid to those atoms.", "The remaining notes are on the crystal's structure and ground state.", "Without a U, the gap in r²SCAN+rVV10 of a compound with moments on an open d shell can be several times too narrow.", "r²SCAN+rVV10 can choose the wrong magnetic order, or give one to a crystal that really has none."], "caution": "The crystal's structure or ground state is in some doubt; see the notes after the results.", "values": {"mean_charges_e": {"K": 0.87, "Ag": 0.86, "Ce": 2.2, "Cl": -0.6}, "charges_of_unlike_sites_e": {"Cl1": -0.56, "Cl2": -0.63, "Cl3": -0.58, "Cl4": -0.63}, "mean_basin_volumes_Å3": {"K": 21.1, "Ag": 17.7, "Ce": 17.5, "Cl": 33.2}}, "structure": {"cell": {"a": 6.76, "b": 7.275, "c": 7.981, "alpha": 77.32, "beta": 76.94, "gamma": 71.9}, "sites": [["K", "2i", 0.4224, 0.3591, 0.2802], ["Ag", "1a", 0, 0, 0], ["Ce", "1b", 0, 0, 0.5], ["Cl", "2i", 0.2466, 0.037, 0.1846], ["Cl", "2i", 0.1914, 0.6286, 0.5592], ["Cl", "2i", 0.1869, 0.6612, 0.0128], ["Cl", "2i", 0.2659, 0.0857, 0.642]], "relaxed_in": "r²SCAN+rVV10", "starting_structure": "a calculated one from the Alexandria database"}, "ground_state": {"method": "r²SCAN+rVV10", "program": "our DFT code", "energy_above_hull_meV_per_atom": 61, "magnetic_order": "antiferromagnetic", "kind_of_order_is_decided_in_this_method": false}, "notes_on_the_results": {"notes": ["The basins leave out 4% of the cell, where the density is under 0.001 electrons per bohr³.", "The remaining notes are on the crystal's structure and ground state.", "The crystal's relaxation moved far from the starting structure.", "The magnetic order is undecided, since the lowest states are too close to rank with confidence.", "The gap depends on the order: in r²SCAN+rVV10 and on the same k-points, another state, with a net moment of 1.0 μB per formula unit, has a gap that is 0.09 eV narrower."]}, "run_times": {"this_property": ["Our DFT code, r²SCAN+rVV10 single point with Bader charges (24 atoms, 60 k-points, spin-polarised): 38 s on 16 vCPUs (AMD EPYC)."]}}